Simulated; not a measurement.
{"formula": "WSe2", "space_group": "P6_3/mmc", "property": "point defect", "of": {"defect": "interstitial Cl"}, "method": {"name": "r²SCAN+rVV10 supercell at one k-point, searched from several starting structures in PBEsol, corrected for its size, and set against HSE06's band edges, with the energies of the states that are stable or nearly so from a larger supercell of 114 atoms", "program": "VASP 6.6.1, with our DFT code for the band edges and the permittivity, and pydefect 0.10.1 for the correction", "known_error": "This sort of defect wasn't checked systematically, but donors' levels deeper than 0.1 eV were 0.4 eV from measured ones on average, and anion vacancies' 0.6 eV; formation energies were 0.5 eV off for Schottky and Frenkel pairs, nearly all in halides, and a like calculation of neutral oxygen vacancies was 0.8 eV off; those tests had no larger supercell."}, "notes": ["Charges from +1 to −1 were calculated, in a supercell of 54 atoms whose images lie 9.9 Å apart. There, at one mean-value k-point, away from Γ, VASP relaxed twelve defect structures with PBEsol, and then, with r²SCAN+rVV10, the best at each charge that the defect held. A relaxation stops, often at its first step in the second functional, once it is predicted to gain under 4 meV more in the first or 8 meV in the second, and that gain is counted. One that runs out of steps may have up to 50 meV left. The size correction (after Kumagai and Oba) uses a static permittivity of 6.4 to 14.6 by axis.", "Only its likeliest places were calculated, so a lower one may have been missed. Only the nearest neighbours are listed, so longer bonds may be left out.", "The remaining notes are on the crystal's structure and ground state.", "The gap in r²SCAN+rVV10 is typically 20 to 30% too narrow, by our tests."], "caution": "Some of these results are doubtful; see the notes after them.", "values": {"host_band_gap_eV": 1.5, "stable_charges": [1, -1], "transition_levels": [{"charges": "+1/-1", "above_valence_band_eV": 0.2, "below_conduction_band_eV": 1.3}], "formation_energy_with_fermi_level_at_valence_band_top_eV": {"+1": 3.54, "-1": 3.94}, "formation_energy_with_fermi_level_in_mid_gap_eV": 3.19, "growth_for_these_energies": {"favours_the_defect": "most", "chemical_potentials_from_elements_at_0_K_eV": {"Cl": -1.2}, "in_equilibrium_with": ["Cl₂ gas at 1000 K and 1 bar"]}}, "structure": {"cell": {"a": 3.3, "c": 13.149}, "sites": [["W", "2c", "1/3", "2/3", 0.25], ["Se", "4f", "1/3", "2/3", 0.6233]], "relaxed_in": "r²SCAN+rVV10", "starting_structure": "a measured one from the Crystallography Open Database"}, "ground_state": {"method": "r²SCAN+rVV10", "program": "our DFT code", "energy_above_hull_meV_per_atom": 0, "magnetic_order": "none"}, "notes_on_the_results": {"notes": ["Aligned by the mean electrostatic potential, HSE06's valence-band top lies 0.18 eV below r²SCAN+rVV10's, and its conduction-band bottom 0.20 eV above r²SCAN+rVV10's, whose gap is 1.12 eV with the supercell's settings. These values leave out spin–orbit coupling, which narrows the ground state's gap by 0.08 eV. Unless it is said below, a deep level stays put while those edges move, so its depth changes by that edge's shift.", "With r²SCAN+rVV10, VASP also relaxed the states that are stable or nearly so in a larger supercell, of 114 atoms whose images lie 14.4 Å apart, and corrected them likewise. That changed their energies by 0.00 eV at +1 and +0.19 eV at −1. The results include those changes, while the structures and any other state's energy are the first cell's. Counting from the valence-band top, the first cell alone gave (+1/−1) at 0.11 eV. A still larger cell might move the formation energy by up to as much again, either way.", "The level (+1/−1) takes more than one electron at once (negative U), and there the charge 0 lies 0.11 eV higher by a hydrogen-like estimate.", "At a charge of −1, it has 6 Se at 2.72 Å. At a charge of +1, it has 1 Se at 2.08 Å, and one Se atom has moved 0.7 Å away from it.", "From its element at 0 K, whatever else that would form, it costs 1.20 eV less.", "Cl₂ is taken as no richer than at 1000 K and 1 bar, and all else is at 0 K. The supercell's shape and volume were held, and the strain around this Cl reaches its images, so the formation energies may be too high or too low.", "The functionals r²SCAN+rVV10, HSE06 and DD-RSH-CAM agree that this defect can turn positive (a donor level) or negative (an acceptor level), and that it is stable at a charge of +1 and −1. A level counts here however deep it is, and needn't dope the crystal. The one level that can be compared is (+1/−1): r²SCAN+rVV10, HSE06 and DD-RSH-CAM put it 13%, 16% and 20% of the way up their gaps, and differ by 7% of the gap. These results aren't independent: each hybrid starts from r²SCAN+rVV10's structures and spins and tries no other charge, and r²SCAN+rVV10 takes HSE06's band edges.", "Across a series of dopants between the atoms in this crystal, r²SCAN+rVV10, HSE06 and DD-RSH-CAM mostly agree on the trend of the levels that all three give as values. Among 8 dopants, 18 pairs of those levels have the same charges and lie at least 5% of the gap apart in some functional, and all three put 17 of these pairs in the same order. That leaves out any level that one of them doesn't settle, on which they may agree less. On whether a dopant can turn positive, negative, both or neither anywhere in the gap, they agree for 10 of the 11 whose stable charges all three give."]}, "run_times": {"this_property": ["Our DFT code, r²SCAN single point, 2 runs (6 atoms): 4 s (363 k-points) and 6 s (98 k-points) on 4 vCPUs.", "Our DFT code, r²SCAN single point with band energies, 3 runs (6 atoms): from 4 s (98 k-points, bands at 27 k-points) to 15 s (243 k-points, bands at 4 k-points) on 4 vCPUs, summing to 28 s.", "Our DFT code, HSE06 single point with band energies (6 atoms, 128 k-points, bands at 3 k-points): 21 s on 16 vCPUs (AMD EPYC).", "Our DFT code, r²SCAN DFPT Γ-point phonons, permittivity and Born charges with their ground state (6 atoms, 128 k-points, further k-points of its own for the field's response): 44 s on 4 vCPUs (AMD EPYC 9R45).", "pydefect, finite-size charge corrections, 14 runs: 2 to 3 s each on 4 vCPUs, summing to 35 s.", "Its runs, timed or not, include those on the perfect crystal, and any on an element, but not those behind its hull of competing phases."]}}